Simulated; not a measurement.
{"formula": "Na3DyY2S6", "space_group": "C2/m", "property": "effective masses", "method": {"name": "r²SCAN without spin–orbit coupling or phonons, as the bare bands' conductivity masses, averaged over each edge's carriers at 300 K", "program": "Our DFT code and BoltzTraP2 26.3.1", "known_error": "We have no test with 4f electrons in the core, and in our tests against HSE06 with spin–orbit coupling, r²SCAN's mean masses were 8% off for the electrons of 12 semiconductors and 13% off for the holes of nine, which were mostly too light."}, "notes": ["A carrier's mass is the harmonic mean over directions.", "The distance to the next band is the least at one k-point, among the states within 0.1 eV of the edge.", "Real 4f levels, which are left out, can lie within the gap, and then take the place of a band edge.", "Coordinates of k are in the reciprocal axes of the conventional cell.", "The remaining notes are on the crystal's structure and ground state.", "Dy is calculated as trivalent, with its 4f electrons held in the core, so their moment and levels are left out. Its PAW file is pslibrary's, regenerated with an added f projector that was set by agreement with VASP.", "The gap in r²SCAN is usually too narrow, but the 4f levels that are left out, above all Pr's and Tb's, can really lie inside a wide gap, and make the real one narrower still."], "values": {"electron_mass_mₑ": 0.56, "electron_masses_by_direction_mₑ": {"along a": 0.51, "along b": 0.51, "normal to the ab plane": 0.73}, "electron_density_of_states_mass_mₑ": 1.4, "effective_density_of_conduction_states_at_300_K_per_cm3": 4.2e+19, "conduction_bottom_at": "zone-boundary point k = (0.5, 0.5, −0.5)", "distance_to_the_next_conduction_band_eV": 0.41, "hole_mass_mₑ": 1.1, "hole_masses_by_direction_mₑ": {"along b": 0.88, "along a": 0.88, "normal to the ab plane": 2.2}, "hole_density_of_states_mass_mₑ": 2.2, "effective_density_of_valence_states_at_300_K_per_cm3": 8e+19, "valence_top_at": "Γ", "distance_to_the_next_valence_band_eV": 0.0}, "structure": {"cell": {"a": 6.882, "b": 11.922, "c": 7.003, "beta": 109.12}, "sites": [["Na", "2a", 0, 0, 0], ["Na", "4g", 0, 0.3333, 0], ["Dy", "2d", 0, 0.5, 0.5], ["Y", "4h", 0, 0.1666, 0.5], ["S", "4i", 0.2432, 0, 0.7285], ["S", "8j", 0.2426, 0.3335, 0.7284]], "relaxed_in": "r²SCAN", "starting_structure": "a calculated one from the Alexandria database"}, "ground_state": {"method": "r²SCAN", "program": "our DFT code", "energy_above_hull_meV_per_atom": 0, "magnetic_order_without_4f_moments": "none"}, "notes_on_the_results": {"notes": ["Two bands meet at the valence top, to within 5 meV."]}, "run_times": {"this_property": ["Our DFT code, r²SCAN single point with band energies, 6 runs (12 atoms, 36 k-points): from 9 s (bands at 64 k-points) to 25 s (bands at 320 k-points) on 16 vCPUs (Intel Xeon), summing to 91 s.", "BoltzTraP2, band interpolation and Boltzmann transport (12 atoms, 6 bands, 700 irreducible k-points): 29 s on 4 vCPUs (AMD EPYC).", "Together these used 26 vCPU-minutes."]}}